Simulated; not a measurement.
{"formula": "RbClF4", "space_group": "C2/c", "property": "relaxed structure and formation energy", "method": {"name": "r²SCAN", "program": "our DFT code", "known_error": "On oxides and halides in our tests, it missed measured formation enthalpies by 0.07 eV per atom and volumes by 1% on average. Its competing phases and elements may have used any of our builds. Put on one zero, their energies agreed within 0.13 meV per atom in nine of ten, but about one magnetic run in fifty ended in another state."}, "notes": ["A learned potential took the relaxation's first steps, and DFT finished it. No distortion of lower symmetry was looked for, except any that an order of spins or orbitals brings, so the crystal may be unstable against one.", "The hull is built from a list of measured and predicted phases of these elements, in the same method. Most of those were relaxed by a learned potential and then loosely by DFT, which in a few left the potential's cell as it was.", "A label such as F1 counts that element's sites, in the structure's order.", "The formation energy is relative to bcc Rb, Cl₂ molecules and F₂ molecules.", "The gap of a halide in r²SCAN is typically 25 to 35% too narrow, by our tests."], "structure": {"cell": {"a": 10.367, "b": 4.874, "c": 8.613, "beta": 102.32}, "sites": [["Rb", "4e", 0, 0.2311, 0.25], ["Cl", "4c", 0.25, 0.25, 0], ["F", "8f", 0.0711, 0.2667, 0.9341], ["F", "8f", 0.2313, 0.0243, 0.6354]], "relaxed_in": "r²SCAN", "before_relaxation": {"source": "a calculated one from the Alexandria database", "space_group": "C2/c", "cell": {"a": 10.764, "b": 5.031, "c": 8.704, "beta": 103.6}, "sites": [["Rb", "4e", 0, 0.23, 0.25], ["Cl", "4c", 0.25, 0.25, 0], ["F", "8f", 0.0743, 0.267, 0.9363], ["F", "8f", 0.2356, 0.02, 0.6353]]}}, "values": {"formation_energy_eV_per_atom": -1.547, "energy_above_hull_meV_per_atom": 0, "cohesive_energy_eV_per_atom": 2.47, "band_gap_eV": 4.11, "gap_is_direct": false, "least_direct_gap_eV": 4.14, "density_g_per_cm3": 3.08, "volume_Å3_per_atom": 17.71, "magnetic_order": "none", "dimensions_of_bonding": 3, "is_polar": false, "nearest_neighbours_Å": {"Cl–F": 1.81, "Rb–F": 2.91}, "neighbours": {"Rb": "10 F at 2.91 to 3.05 Å", "Cl": "4 F (2 at 1.81 and 2 at 1.82 Å)", "F1": "1 Cl at 1.82 Å and 3 Rb (1 at 2.91, 1 at 2.92 and 1 at 2.97 Å)", "F2": "1 Cl at 1.81 Å and 2 Rb at 3.00 and 3.05 Å"}, "lowest_mixture_of_other_formulas": [{"formula": "RbCl2F7", "space_group": "P-1", "share_of_atoms": 0.667, "formation_energy_eV_per_atom": -1.194, "structure_is_by_analogy": true}, {"formula": "Rb3ClF6", "space_group": "P2_1/c", "share_of_atoms": 0.333, "formation_energy_eV_per_atom": -2.04, "structure_is_from": "Alexandria"}], "energy_above_that_mixture_meV_per_atom": -72}, "notes_on_the_results": {"notes": ["An estimate puts this formula's other structure higher. It rests on a stored DFT result in VASP's r²SCAN+rVV10, shifted by a fit to the scale of our DFT code's r²SCAN. Only the shift depends on a structure that a learned potential relaxed. The nearest is in space group I4/mcm, and is estimated to lie about 75 meV per atom higher.", "The relaxed crystal is itself among the listed phases, one from Alexandria.", "No moments survive from a start with parallel spins.", "The band gap is indirect, from Γ to the zone-boundary point k = (0.5, 0.5, −0.5). The least direct gap lies at a point near k = (0.53, 0.34, 0.06). Here k is in the reciprocal axes of the conventional cell."]}, "run_times": {"relaxation_and_ground_state": ["The learned potential PET-MAD, first guess at the structure, which DFT may not use (12 atoms): 14 s on 4 vCPUs (AMD EPYC).", "Our DFT code, r²SCAN single point, 2 runs (12 atoms): 16 s (50 k-points, spin-polarised) and 23 s (200 k-points) on 4 vCPUs (Intel Xeon).", "Our DFT code, r²SCAN relaxation (12 atoms, 50 k-points, 7 steps): 23 s on 4 vCPUs (Intel Xeon).", "Our DFT code, r²SCAN single point with band energies (12 atoms, 50 k-points, bands at 90 k-points): 7 s on 16 vCPUs (AMD EPYC).", "Our DFT code, r²SCAN single point with band energies (12 atoms, 50 k-points, bands at 55 k-points): 21 s on 4 vCPUs (Intel Xeon).", "Together these used 8.3 vCPU-minutes."]}}